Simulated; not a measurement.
{"formula": "Cu2FeBr6", "space_group": "C2/c", "property": "plasma frequency and Fermi velocity", "method": {"name": "r²SCAN+U+rVV10 (U = 3 eV on Cu and 2.5 eV on Fe)", "program": "The DFT code and BoltzTraP2 26.3.1", "known_error": "In our tests on 28 metals, its plasma frequencies missed the measured ones by 13% in the median and were mostly too high, most of all in the magnets Fe and FeSn, at 1.7 and 2.6 times the measured."}, "notes": ["BoltzTraP2 interpolated the bands from 6673 irreducible k-points. The sums over the Fermi surface are at 300 K, without spin–orbit coupling. The plasma frequency is Drude's, unscreened. All electrons are taken to have one mean free path λ, which isn't calculated. Correlations that make electrons heavier are left out.", "These figures depend on the U, and this method can leave a real Mott insulator metallic.", "These are the figures of the magnetic order that is given, and can change much with that order.", "The remaining notes are on the crystal's structure and ground state.", "r²SCAN+U+rVV10 can choose the wrong magnetic order, or give one to a crystal that really has none."], "caution": "Some of these results are doubtful; see the notes after them.", "values": {"plasma_frequency_eV": 0.53, "rms_fermi_velocity_1e5_m_per_s": 1.1, "resistivity_times_mean_free_path_1e-16_ohm_m2": 215, "lowest_plasma_frequency_eV": 0.23, "highest_plasma_frequency_eV": 0.86, "resistivity_times_mean_free_path_along_best_axis_1e-16_ohm_m2": 89.1, "resistivity_times_mean_free_path_along_worst_axis_1e-16_ohm_m2": 742, "spin_polarisation_of_current_percent": 100}, "structure": {"cell": {"a": 13.23, "b": 14.599, "c": 5.96, "beta": 119.99}, "sites": [["Cu", "8f", 0.1848, 0.0797, 0.3233], ["Fe", "4e", 0, 0.315, 0.25], ["Br", "8f", 0.1141, 0.4069, 0.6183], ["Br", "8f", 0.1223, 0.232, 0.1387], ["Br", "8f", 0.141, 0.0725, 0.6617]], "relaxed_in": "r²SCAN+U+rVV10 (U = 3 eV on Cu and 2.5 eV on Fe)", "starting_structure": "a calculated one from the Alexandria database"}, "ground_state": {"method": "r²SCAN+U+rVV10", "program": "dft", "energy_above_hull_meV_per_atom": 84, "magnetic_order": "ferromagnetic", "kind_of_order_is_decided_in_this_method": false}, "notes_on_the_results": {"notes": ["The plasma frequency is 0.86 eV along c, 0.24 normal to the bc plane and 0.23 along b, with a root mean square of 0.53.", "The resistivity times λ is 89.1 × 10⁻¹⁶ Ω m² along c, 722 normal to the bc plane and 742 along b, with a harmonic mean of 215.", "The mean plasma frequency is 0.53 eV for the majority spin and 0.00 eV for the minority spin, which add in squares. In these sums the two spins have 0.25 and 0.00 states per eV and atom. With one relaxation time, the current's spin polarisation is 100%, in favour of the majority spin.", "In this method it has few carriers, whose number rests on a slight overlap of the bands, so these figures are only rough.", "The remaining notes are on the crystal's structure and ground state.", "The crystal's relaxation moved far from the starting structure.", "Started from a learned potential's guess instead, DFT relaxes the crystal into another form, with space group P-1 and 27.96 Å³ per atom, which is 4 meV per atom lower.", "The magnetic order is undecided, since the lowest states are too close to rank with confidence.", "The crystal comes out as a metal with its U, which suits insulators: a U favours moments, and an order of charges or orbitals that would open a gap can be missed."]}, "run_times": {"this_property": ["r²SCAN+U+rVV10 single point with band energies, 36 runs (18 atoms, 216 k-points, spin-polarised): from 52 s (bands at 47 k-points) to 7.4 min (bands at 320 k-points) on 16 vCPUs, summing to 88 min.", "BoltzTraP2, band interpolation and Boltzmann transport, 5 runs (18 atoms, 4 bands): from 2 s (47 irreducible k-points) to 29 s (2,458 irreducible k-points) on 4 vCPUs (AMD EPYC), summing to 43 s.", "BoltzTraP2, band interpolation and Boltzmann transport (18 atoms, 4 bands, 6,673 irreducible k-points): 1.7 min on 32 vCPUs (AMD EPYC).", "Together these used 24 vCPU-hours."]}}